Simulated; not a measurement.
{"material": "LaB₆ on InAlP₂(001)", "family": "metallic compounds on III–V and II–VI semiconductors", "design": {"semiconductor": "InAlP2", "face": "(001)", "contact": "LaB6"}, "name": "LaB₆ on InAlP₂(001)", "semiconductor": "InAlP2", "semiconductor_face": "(001)", "contact": "LaB6", "contact_structure": "relaxed from COD 2104747", "contact_space_group": "Pm-3m", "spin": "none, so any magnetic order is left out", "terminating_element": null, "segregated_element": null, "method": "Periodic cells of alternating semiconductor and contact, each with two interfaces and its own orientation of the contact, which takes the strain. The learned potential PET-MAD chose each cell's endings and arrangement. Our DFT code then relaxed all but the semiconductor's middle in r²SCAN (PAW, 480 eV). A barrier joins r²SCAN's Fermi level to the bulk's HSE06 band edges through the electrostatic potential in that middle, with spin–orbit coupling in the valence edge. It and the interface energy are means of the cell's two interfaces. The interface energy is against the bulk semiconductor and the strained contact, whose strain energy is the learned potential's, at the chemical potentials given, which are in the middle of any range that is left free, and against the pure element for any added atoms. That with no reservoir has each cell at the potentials that favour it least, of those that the two crystals allow with the difference between the two mixed elements held as given. A relaxation has settled once its forces are under 0.12 eV/Å and the next step promises under 0.03 eV, or once they are under 0.35 eV/Å and two steps have gained under 0.03 eV.", "check_against_measurements": {"summary": "This method failed its comparison with measurements on such contacts. Against 47 published barriers of cleanly laid contacts on III–V crystals, nearly all pure metals and two on an antimony-covered face, it was 0.30 eV off (root mean square), and 0.19 eV too low on average. The difference between two contacts on one crystal was 0.22 eV off, which is worse than the 0.17 eV of predicting none, though the difference between two semiconductors under one metal did beat that. These compounds, the ordered alloys and interface energies are unchecked. So these values are this method's, and aren't known to be a real contact's.", "properties": {}}, "notes": ["every interface is clean and at 0 K; the search lets the outer 3 to 4 Å of each crystal mix, which for a reactive metal can take up most or all of the contact, as that may be only 11 Å thick", "the search is short and can miss the lowest arrangement, and the barriers have no image lowering or band bending", "the k-mesh is shifted to leave out the zone's centre, so states at a band's very edge aren't sampled; a negative barrier means that the Fermi level lies in the band, and its size is rough", "VASP supplied the band edges' small steps from the k-mesh to the true extrema, and the spin–orbit shift", "the two mixed elements' chemical potentials differ as the energies of formation of InP and AlP do, or as nearly as the contact allows", "InAlP₂ is an ordered crystal, which stands for the alloy with equal parts"], "caution": "Some of these results are doubtful; see the notes after them.", "electron_barrier_eV": 0.83, "hole_barrier_eV": 1.4, "hse06_band_gap_eV": 2.23, "interface_energy_J_per_m2": 0.81, "interface_energy_with_no_reservoir_J_per_m2": 2.08, "values_are": "means over the cells", "cells_without_a_result": 0, "barrier_standard_error_eV": 0.32, "barrier_standard_error_is": "from the difference between a cell's two interfaces", "chemical_potentials_against_the_elements_eV": {"In": -0.36, "Al": -1.1, "P": -0.36, "La": -2.2, "B": -0.37}, "cells": [{"contact_face": "(100)", "contact_strains_percent": [-3.4, -3.4], "area_angstrom2": 64.4, "formula": "Al16B72In16La16P36", "electron_barrier_eV": 0.54, "hole_barrier_eV": 1.7, "interface_energy_J_per_m2": 0.7, "rough_electron_barriers_at_the_semiconductors_upper_and_lower_faces_from_the_field_in_its_middle_eV": [-0.1, 1.17], "k_mesh": [4, 4, 1], "largest_force_eV_per_angstrom": 0.086, "relaxation_settled": true, "thickest_mixed_layer_angstrom": 0.0, "contact_atoms": 88, "contact_atoms_over_3.6_angstrom_from_the_semiconductors": 40, "structure_from_the_learned_potential": {"lattice_angstrom": [[8.024, 0.0, 0.0], [0.0, 8.024, 0.0], [3.747, 3.994, 37.776]], "species": ["B", "B", "B", "B", "B", "B", "B", "B", "B", "B", "B", "B", "B", "B", "B", "B", "B", "B", "B", "B", "La", "La", "La", "La", "P", "P", "P", "P", "In", "In", "In", "In", "P", "P", "P", "P", "Al", "Al", "Al", "Al", "P", "P", "P", "P", "In", "In", "In", "In", "P", "P", "P", "P", "Al", "Al", "Al", "Al", "P", "P", "P", "P", "In", "In", "In", "In", "P", "P", "P", "P", "Al", "Al", "Al", "Al", "P", "P", "P", "P", "In", "In", "In", "In", "P", "P", "P", "P", "Al", "Al", "Al", "Al", "P", "P", "P", "P", "La", "La", "La", "La", "B", "B", "B", "B", "B", "B", "B", "B", "B", "B", "B", "B", "B", "B", "B", "B", "B", "B", "B", "B", "B", "B", "B", "B", "La", "La", "La", "La", "B", "B", "B", "B", "B", "B", "B", "B", "B", "B", "B", "B", "B", "B", "B", "B", "B", "B", "B", "B", "B", "B", "B", "B", "La", "La", "La", "La", "B", "B", "B", "B"], "cartesian_positions_angstrom": [[6.274, 2.808, -14.666], [6.274, 6.82, -14.666], [2.262, 2.808, -14.666], [2.262, 6.82, -14.666], [6.274, 5.218, -14.67], [6.274, 1.207, -14.67], [2.262, 5.218, -14.67], [2.262, 1.207, -14.67], [5.066, 4.013, -14.668], [1.054, 4.013, -14.668], [5.066, 8.025, -14.668], [1.054, 0.002, -14.668], [7.476, 4.013, -14.661], [7.476, 0.001, -14.661], [3.464, 4.013, -14.661], [3.464, 0.001, -14.661], [6.262, 4.013, -13.402], [2.25, 4.013, -13.402], [2.25, 8.024, -13.402], [6.262, 8.024, -13.402], [0.274, 2.008, -12.869], [0.274, 6.02, -12.869], [4.286, 2.008, -12.869], [4.286, 6.02, -12.869], [2.36, 0.005, -11.452], [2.36, 4.017, -11.451], [6.371, 0.005, -11.452], [6.371, 4.017, -11.451], [6.002, 6.026, -9.838], [6.002, 2.014, -9.838], [1.99, 2.014, -9.838], [1.99, 6.026, -9.838], [3.999, 6.024, -8.313], [8.01, 2.013, -8.313], [3.999, 2.013, -8.313], [8.01, 6.024, -8.313], [4.013, 4.019, -6.98], [8.025, 4.019, -6.98], [4.013, 8.031, -6.981], [8.025, 8.031, -6.981], [6.02, -0.0, -5.725], [6.02, 4.012, -5.725], [2.008, -0.0, -5.725], [2.008, 4.012, -5.725], [6.018, 6.018, -4.14], [6.018, 2.006, -4.14], [2.006, 6.018, -4.14], [2.006, 2.006, -4.14], [0.0, 6.018, -2.588], [0.0, 2.006, -2.588], [4.012, 6.018, -2.588], [4.012, 2.006, -2.588], [0.0, 0.0, -1.294], [8.024, 4.012, -1.294], [4.012, 8.024, -1.294], [4.012, 4.012, -1.294], [6.018, 0.0, 0.0], [6.018, 4.012, 0.0], [2.006, 0.0, 0.0], [2.006, 4.012, 0.0], [6.018, 6.018, 1.552], [6.018, 2.006, 1.552], [2.006, 6.018, 1.552], [2.006, 2.006, 1.552], [0.0, 6.018, 3.104], [0.0, 2.006, 3.104], [4.012, 6.018, 3.104], [4.012, 2.006, 3.104], [0.0, 0.0, 4.398], [8.024, 4.012, 4.398], [4.012, 8.024, 4.398], [4.012, 4.012, 4.398], [6.018, -0.007, 5.72], [6.018, 4.005, 5.72], [2.006, -0.007, 5.72], [2.006, 4.005, 5.72], [6.012, 6.012, 7.225], [2.0, 6.012, 7.225], [2.0, 2.0, 7.225], [6.012, 2.0, 7.225], [4.007, 1.986, 8.816], [8.019, 5.997, 8.816], [4.008, 5.997, 8.815], [8.019, 1.986, 8.815], [8.015, 8.003, 10.08], [8.015, 3.991, 10.08], [4.003, 8.003, 10.08], [4.003, 3.991, 10.08], [6.008, 8.012, 11.445], [6.008, 4.0, 11.445], [1.996, 8.012, 11.445], [1.996, 4.0, 11.445], [4.003, 5.999, 12.872], [4.003, 1.987, 12.872], [8.015, 1.987, 12.872], [8.015, 5.999, 12.872], [1.998, 8.006, 13.402], [6.009, 8.006, 13.402], [1.998, 3.994, 13.402], [6.009, 3.994, 13.402], [1.998, 1.188, 14.664], [0.793, 3.994, 14.664], [1.998, 5.199, 14.664], [4.805, 8.006, 14.664], [0.793, 8.006, 14.664], [4.805, 3.994, 14.664], [6.01, 1.188, 14.664], [6.01, 5.199, 14.664], [7.214, 8.006, 14.665], [7.214, 3.994, 14.665], [3.202, 3.994, 14.665], [3.202, 8.006, 14.665], [1.998, 2.789, 14.666], [6.01, 2.789, 14.666], [6.01, 6.801, 14.666], [1.998, 6.801, 14.666], [6.01, 3.993, 15.919], [6.01, 8.005, 15.919], [1.998, 3.993, 15.919], [1.998, 8.005, 15.919], [4.01, 1.982, 16.828], [4.01, 5.994, 16.828], [8.022, 1.982, 16.828], [8.022, 5.994, 16.828], [6.01, 3.993, 17.625], [6.01, 8.005, 17.624], [1.998, 3.993, 17.625], [1.998, 8.005, 17.624], [4.806, 3.994, 18.885], [4.806, 8.006, 18.885], [0.795, 3.994, 18.885], [0.795, 8.006, 18.885], [6.01, 5.197, 18.885], [6.01, 1.186, 18.885], [1.999, 5.197, 18.885], [1.999, 1.186, 18.885], [7.213, 3.994, 18.887], [7.213, 8.006, 18.887], [3.201, 3.994, 18.887], [3.201, 8.006, 18.887], [6.011, 2.791, 18.888], [6.011, 6.803, 18.888], [1.999, 2.791, 18.888], [1.999, 6.803, 18.888], [6.01, 3.993, 20.148], [6.01, 8.005, 20.148], [1.999, 3.993, 20.148], [1.999, 8.005, 20.148], [4.01, 1.982, 20.953], [4.01, 5.994, 20.953], [8.021, 1.982, 20.953], [8.021, 5.994, 20.953], [6.009, 3.995, 21.855], [6.009, 8.006, 21.855], [1.997, 3.995, 21.855], [1.997, 8.006, 21.855]]}, "structure_relaxed_in_r2scan": {"lattice_angstrom": [[8.024, 0.0, 0.0], [0.0, 8.024, 0.0], [2.989, 4.012, 37.976]], "species": ["B", "B", "B", "B", "B", "B", "B", "B", "B", "B", "B", "B", "B", "B", "B", "B", "B", "B", "B", "B", "La", "La", "La", "La", "P", "P", "P", "P", "In", "In", "In", "In", "P", "P", "P", "P", "Al", "Al", "Al", "Al", "P", "P", "P", "P", "In", "In", "In", "In", "P", "P", "P", "P", "Al", "Al", "Al", "Al", "P", "P", "P", "P", "In", "In", "In", "In", "P", "P", "P", "P", "Al", "Al", "Al", "Al", "P", "P", "P", "P", "In", "In", "In", "In", "P", "P", "P", "P", "Al", "Al", "Al", "Al", "P", "P", "P", "P", "La", "La", "La", "La", "B", "B", "B", "B", "B", "B", "B", "B", "B", "B", "B", "B", "B", "B", "B", "B", "B", "B", "B", "B", "B", "B", "B", "B", "La", "La", "La", "La", "B", "B", "B", "B", "B", "B", "B", "B", "B", "B", "B", "B", "B", "B", "B", "B", "B", "B", "B", "B", "B", "B", "B", "B", "La", "La", "La", "La", "B", "B", "B", "B"], "cartesian_positions_angstrom": [[7.072, 2.804, -14.94], [7.072, 6.816, -14.94], [3.06, 2.804, -14.94], [3.06, 6.816, -14.94], [7.072, 5.218, -14.94], [7.072, 1.206, -14.94], [3.06, 5.218, -14.94], [3.06, 1.206, -14.94], [5.861, 4.011, -14.933], [1.849, 4.011, -14.933], [5.861, 8.023, -14.933], [1.849, -0.001, -14.933], [8.274, 4.011, -14.941], [8.274, -0.001, -14.941], [4.263, 4.011, -14.941], [4.263, -0.001, -14.941], [7.056, 4.011, -13.662], [3.044, 4.011, -13.662], [3.044, 8.023, -13.662], [7.056, 8.023, -13.662], [1.095, 2.005, -12.983], [1.095, 6.017, -12.983], [5.107, 2.005, -12.983], [5.107, 6.017, -12.983], [3.174, -0.001, -11.752], [3.174, 4.011, -11.752], [7.186, -0.001, -11.752], [7.186, 4.011, -11.752], [6.126, 6.017, -9.944], [6.126, 2.005, -9.944], [2.114, 2.005, -9.944], [2.114, 6.017, -9.944], [4.068, 6.017, -8.29], [8.08, 2.005, -8.29], [4.068, 2.005, -8.29], [8.08, 6.017, -8.29], [4.029, 4.012, -6.999], [8.041, 4.012, -6.999], [4.029, 8.023, -6.998], [8.041, 8.023, -6.998], [6.034, 0.0, -5.682], [6.034, 4.012, -5.682], [2.022, 0.0, -5.682], [2.022, 4.012, -5.682], [6.018, 6.018, -4.14], [6.018, 2.006, -4.14], [2.006, 6.018, -4.14], [2.006, 2.006, -4.14], [0.0, 6.018, -2.588], [0.0, 2.006, -2.588], [4.012, 6.018, -2.588], [4.012, 2.006, -2.588], [0.0, 0.0, -1.294], [8.024, 4.012, -1.294], [4.012, 8.024, -1.294], [4.012, 4.012, -1.294], [6.018, 0.0, 0.0], [6.018, 4.012, 0.0], [2.006, 0.0, 0.0], [2.006, 4.012, 0.0], [6.018, 6.018, 1.552], [6.018, 2.006, 1.552], [2.006, 6.018, 1.552], [2.006, 2.006, 1.552], [0.0, 6.018, 3.104], [0.0, 2.006, 3.104], [4.012, 6.018, 3.104], [4.012, 2.006, 3.104], [0.0, 0.0, 4.398], [8.024, 4.012, 4.398], [4.012, 8.024, 4.398], [4.012, 4.012, 4.398], [6.018, -0.0, 5.709], [6.018, 4.012, 5.709], [2.006, -0.0, 5.709], [2.006, 4.012, 5.709], [6.019, 6.018, 7.249], [2.007, 6.018, 7.249], [2.007, 2.006, 7.249], [6.019, 2.006, 7.249], [4.013, 2.006, 8.836], [8.025, 6.018, 8.836], [4.013, 6.018, 8.836], [8.025, 2.006, 8.836], [8.027, 8.024, 10.131], [8.027, 4.012, 10.131], [4.015, 8.024, 10.131], [4.015, 4.012, 10.131], [6.021, 8.023, 11.502], [6.021, 4.011, 11.502], [2.009, 8.023, 11.502], [2.009, 4.011, 11.502], [4.015, 6.017, 12.83], [4.015, 2.005, 12.83], [8.026, 2.005, 12.83], [8.026, 6.017, 12.83], [2.012, 8.023, 13.444], [6.024, 8.023, 13.444], [2.012, 4.011, 13.444], [6.024, 4.011, 13.444], [2.012, 1.21, 14.717], [0.806, 4.011, 14.709], [2.012, 5.222, 14.717], [4.817, 8.023, 14.709], [0.806, 8.023, 14.709], [4.817, 4.011, 14.709], [6.024, 1.21, 14.717], [6.024, 5.222, 14.717], [7.231, 8.023, 14.706], [7.23, 4.011, 14.706], [3.219, 4.011, 14.706], [3.219, 8.023, 14.706], [2.012, 2.801, 14.717], [6.024, 2.801, 14.717], [6.024, 6.812, 14.717], [2.012, 6.812, 14.717], [6.024, 4.011, 15.957], [6.024, 8.023, 15.957], [2.013, 4.011, 15.957], [2.013, 8.023, 15.957], [4.018, 2.006, 16.801], [4.018, 6.018, 16.801], [8.029, 2.006, 16.801], [8.029, 6.018, 16.801], [6.031, 4.011, 17.627], [6.031, 8.023, 17.627], [2.019, 4.011, 17.627], [2.019, 8.023, 17.627], [4.823, 4.011, 18.878], [4.824, 8.023, 18.878], [0.812, 4.011, 18.878], [0.812, 8.023, 18.878], [6.03, 5.22, 18.874], [6.03, 1.208, 18.874], [2.019, 5.22, 18.874], [2.019, 1.208, 18.874], [7.238, 4.011, 18.871], [7.238, 8.023, 18.871], [3.226, 4.011, 18.871], [3.226, 8.023, 18.871], [6.03, 2.802, 18.874], [6.03, 6.814, 18.874], [2.019, 2.802, 18.874], [2.019, 6.814, 18.874], [6.031, 4.011, 20.124], [6.031, 8.023, 20.124], [2.019, 4.011, 20.124], [2.019, 8.023, 20.124], [4.027, 2.006, 20.969], [4.027, 6.017, 20.969], [8.039, 2.006, 20.969], [8.039, 6.017, 20.969], [6.044, 4.011, 21.793], [6.044, 8.023, 21.793], [2.033, 4.011, 21.793], [2.033, 8.023, 21.793]]}}, {"contact_face": "(100)", "contact_strains_percent": [-3.4, -3.4], "area_angstrom2": 80.5, "formula": "Al20B91In20La20P46", "electron_barrier_eV": 1.12, "hole_barrier_eV": 1.11, "interface_energy_J_per_m2": 0.92, "k_mesh": [4, 4, 1], "largest_force_eV_per_angstrom": 0.052, "relaxation_settled": true, "thickest_mixed_layer_angstrom": 0.0, "contact_atoms": 111, "contact_atoms_over_3.6_angstrom_from_the_semiconductors": 54, "structure_from_the_learned_potential": {"lattice_angstrom": [[4.012, 8.024, 0.0], [-8.024, 4.012, 0.0], [-2.305, 5.423, 38.693]], "species": ["B", "B", "B", "B", "B", "B", "B", "B", "B", "B", "B", "B", "B", "B", "B", "B", "B", "B", "B", "B", "B", "B", "B", "B", "B", "La", "La", "La", "La", "La", "P", "P", "P", "P", "P", "P", "In", "In", "In", "In", "In", "P", "P", "P", "P", "P", "Al", "Al", "Al", "Al", "Al", "P", "P", "P", "P", "P", "In", "In", "In", "In", "In", "P", "P", "P", "P", "P", "Al", "Al", "Al", "Al", "Al", "P", "P", "P", "P", "P", "In", "In", "In", "In", "In", "P", "P", "P", "P", "P", "Al", "Al", "Al", "Al", "Al", "P", "P", "P", "P", "P", "In", "In", "In", "In", "In", "P", "P", "P", "P", "P", "Al", "Al", "Al", "Al", "Al", "P", "P", "P", "P", "P", "B", "La", "La", "La", "La", "La", "B", "B", "B", "B", "B", "B", "B", "B", "B", "B", "B", "B", "B", "B", "B", "B", "B", "B", "B", "B", "B", "B", "B", "B", "B", "B", "B", "B", "B", "B", "La", "La", "La", "La", "La", "B", "B", "B", "B", "B", "B", "B", "B", "B", "B", "B", "B", "B", "B", "B", "B", "B", "B", "B", "B", "B", "B", "B", "B", "B", "B", "B", "B", "B", "B", "La", "La", "La", "La", "La", "B", "B", "B", "B", "B"], "cartesian_positions_angstrom": [[-3.312, 9.093, -15.306], [-3.553, 7.407, -15.297], [-5.235, 7.65, -15.308], [-4.995, 9.336, -15.308], [-6.507, 6.693, -15.294], [2.074, 6.604, -15.293], [-2.032, 10.05, -15.266], [-6.746, 5.003, -15.268], [2.321, 8.3, -15.265], [0.628, 8.533, -15.264], [-2.593, 6.126, -15.25], [0.388, 6.85, -15.267], [-5.792, 3.717, -15.247], [-0.899, 5.89, -15.239], [-0.342, 9.808, -15.228], [-0.408, 1.236, -15.244], [-0.173, 2.922, -15.24], [-1.141, 4.203, -15.21], [-2.826, 4.434, -15.204], [-4.111, 3.468, -15.204], [-4.286, 8.376, -14.058], [1.376, 7.562, -14.036], [0.603, 1.972, -14.008], [-1.861, 5.204, -13.962], [-5.117, 2.721, -13.97], [-3.875, 11.188, -13.231], [-4.664, 5.572, -13.242], [0.941, 4.739, -13.219], [-1.569, 7.993, -13.208], [-2.272, 2.319, -13.169], [1.002, 7.519, -12.183], [-4.294, 8.376, -12.173], [0.554, 1.94, -12.097], [-1.881, 5.025, -12.037], [-5.032, 2.855, -12.041], [2.61, 7.693, -10.79], [-1.943, 9.468, -9.936], [-1.963, 6.593, -9.896], [-6.146, 6.81, -9.831], [1.97, 5.604, -9.532], [-1.98, 1.98, -9.761], [-4.042, 6.048, -8.48], [-0.044, 10.034, -8.298], [-3.871, 9.972, -8.274], [-0.124, 6.028, -8.201], [0.028, 2.048, -8.233], [-4.05, 4.06, -7.094], [-3.976, 7.98, -6.991], [-3.954, 12.022, -7.021], [0.025, 8.046, -6.956], [-0.072, 4.023, -6.92], [-5.992, 4.023, -5.704], [2.007, 4.016, -5.704], [2.055, 8.021, -5.708], [-2.09, 4.014, -5.69], [-1.989, 8.014, -5.669], [-2.006, 10.03, -4.14], [-6.018, 6.018, -4.14], [2.006, 6.018, -4.14], [-2.006, 2.006, -4.14], [-2.006, 6.018, -4.14], [0.0, 10.03, -2.588], [-4.012, 6.018, -2.588], [-4.012, 10.03, -2.588], [0.0, 2.006, -2.588], [0.0, 6.018, -2.588], [-4.012, 4.012, -1.294], [-4.012, 8.024, -1.294], [0.0, 0.0, -1.294], [0.0, 4.012, -1.294], [0.0, 8.024, -1.294], [-6.018, 4.012, 0.0], [2.006, 4.012, 0.0], [2.006, 8.024, 0.0], [-2.006, 4.012, 0.0], [-2.006, 8.024, 0.0], [-2.006, 10.03, 1.552], [-6.018, 6.018, 1.552], [2.006, 6.018, 1.552], [-2.006, 2.006, 1.552], [-2.006, 6.018, 1.552], [0.0, 10.03, 3.104], [-4.012, 6.018, 3.104], [-4.012, 10.03, 3.104], [0.0, 2.006, 3.104], [0.0, 6.018, 3.104], [-4.012, 4.012, 4.398], [-4.012, 8.024, 4.398], [0.0, 0.0, 4.398], [0.0, 4.012, 4.398], [0.0, 8.024, 4.398], [-6.016, 4.103, 5.695], [1.992, 3.935, 5.705], [2.008, 7.988, 5.721], [-2.007, 3.958, 5.695], [-1.997, 8.067, 5.658], [-2.019, 6.036, 7.136], [-1.915, 10.108, 7.168], [2.044, 5.927, 7.248], [-2.003, 1.96, 7.3], [-6.144, 6.022, 7.405], [-3.878, 10.027, 8.723], [-0.052, 5.979, 8.714], [-3.978, 6.008, 8.76], [-4.044, 2.051, 8.873], [-0.116, 1.886, 9.05], [-0.734, 4.049, 9.959], [0.481, 7.99, 9.942], [-3.674, 7.994, 9.994], [-3.435, 4.066, 10.106], [3.173, 7.707, 10.198], [2.585, 5.286, 10.993], [-1.729, 7.449, 11.676], [-4.992, 4.955, 11.822], [0.774, 4.176, 11.875], [-2.562, 1.804, 11.899], [-4.381, 10.583, 12.059], [0.239, 1.255, 12.944], [-1.383, 10.209, 13.001], [1.078, 7.055, 13.031], [-2.134, 4.55, 13.052], [-4.565, 7.75, 13.198], [-1.779, 7.409, 13.69], [-4.207, 10.573, 13.724], [-4.931, 4.925, 13.757], [0.65, 4.17, 13.781], [-2.563, 1.774, 13.788], [-3.213, 11.305, 14.982], [-1.031, 6.426, 14.964], [-0.804, 8.113, 14.972], [-5.692, 5.911, 15.004], [-2.712, 6.644, 14.985], [-5.931, 4.232, 15.0], [-2.485, 8.346, 14.987], [-0.313, 3.437, 15.015], [-0.073, 5.137, 15.011], [-3.453, 9.626, 15.013], [1.366, 3.19, 15.026], [-1.593, 2.476, 15.032], [0.479, 9.068, 15.024], [3.131, 7.539, 15.03], [-3.995, 5.67, 15.023], [2.172, 8.82, 15.037], [2.886, 5.857, 15.039], [1.608, 4.89, 15.043], [-3.282, 2.721, 15.043], [-4.243, 3.988, 15.034], [-2.562, 1.754, 16.284], [-4.973, 4.959, 16.267], [0.642, 4.164, 16.278], [-1.752, 7.376, 16.229], [-4.154, 10.589, 16.276], [-2.151, 4.558, 17.128], [-4.56, 7.772, 17.156], [1.062, 6.971, 17.129], [-1.35, 10.178, 17.127], [0.252, 1.35, 17.128], [-2.559, 1.755, 17.97], [-4.976, 4.964, 17.965], [0.645, 4.164, 17.977], [-1.754, 7.373, 17.947], [-4.158, 10.588, 17.979], [-3.284, 2.722, 19.216], [-5.691, 5.932, 19.22], [-0.073, 5.128, 19.231], [-2.481, 8.336, 19.211], [3.136, 7.534, 19.235], [0.486, 9.058, 19.218], [-5.932, 4.245, 19.228], [-0.314, 3.443, 19.235], [-2.722, 6.652, 19.207], [2.896, 5.849, 19.229], [-1.598, 2.479, 19.222], [-4.007, 5.689, 19.213], [1.611, 4.887, 19.228], [-0.798, 8.095, 19.215], [-3.204, 11.304, 19.241], [2.172, 8.818, 19.225], [-4.248, 4.006, 19.222], [1.37, 3.204, 19.233], [-1.038, 6.413, 19.219], [-3.444, 9.621, 19.232], [-2.563, 1.757, 20.464], [-4.964, 4.974, 20.473], [0.657, 4.167, 20.492], [-1.766, 7.374, 20.469], [-4.167, 10.575, 20.497], [-2.15, 4.562, 21.336], [-4.558, 7.772, 21.357], [1.055, 6.97, 21.342], [-1.35, 10.18, 21.338], [0.255, 1.352, 21.346], [-2.561, 1.756, 22.142], [-4.968, 4.98, 22.167], [0.662, 4.17, 22.203], [-1.769, 7.377, 22.176], [-4.172, 10.57, 22.212]]}, "structure_relaxed_in_r2scan": {"lattice_angstrom": [[4.012, 8.024, 0.0], [-8.024, 4.012, 0.0], [-2.314, 5.506, 38.664]], "species": ["B", "B", "B", "B", "B", "B", "B", "B", "B", "B", "B", "B", "B", "B", "B", "B", "B", "B", "B", "B", "B", "B", "B", "B", "B", "La", "La", "La", "La", "La", "P", "P", "P", "P", "P", "P", "In", "In", "In", "In", "In", "P", "P", "P", "P", "P", "Al", "Al", "Al", "Al", "Al", "P", "P", "P", "P", "P", "In", "In", "In", "In", "In", "P", "P", "P", "P", "P", "Al", "Al", "Al", "Al", "Al", "P", "P", "P", "P", "P", "In", "In", "In", "In", "In", "P", "P", "P", "P", "P", "Al", "Al", "Al", "Al", "Al", "P", "P", "P", "P", "P", "In", "In", "In", "In", "In", "P", "P", "P", "P", "P", "Al", "Al", "Al", "Al", "Al", "P", "P", "P", "P", "P", "B", "La", "La", "La", "La", "La", "B", "B", "B", "B", "B", "B", "B", "B", "B", "B", "B", "B", "B", "B", "B", "B", "B", "B", "B", "B", "B", "B", "B", "B", "B", "B", "B", "B", "B", "B", "La", "La", "La", "La", "La", "B", "B", "B", "B", "B", "B", "B", "B", "B", "B", "B", "B", "B", "B", "B", "B", "B", "B", "B", "B", "B", "B", "B", "B", "B", "B", "B", "B", "B", "B", "La", "La", "La", "La", "La", "B", "B", "B", "B", "B"], "cartesian_positions_angstrom": [[-3.298, 9.03, -15.307], [-3.537, 7.341, -15.3], [-5.222, 7.585, -15.31], [-4.982, 9.272, -15.317], [-6.494, 6.626, -15.296], [2.088, 6.536, -15.308], [-2.02, 9.986, -15.279], [-6.738, 4.935, -15.285], [2.332, 8.235, -15.277], [0.64, 8.472, -15.291], [-2.575, 6.066, -15.257], [0.401, 6.783, -15.272], [-5.786, 3.652, -15.27], [-0.88, 5.828, -15.252], [-0.328, 9.74, -15.26], [-0.4, 1.171, -15.262], [-0.161, 2.861, -15.27], [-1.118, 4.14, -15.233], [-2.815, 4.37, -15.234], [-4.097, 3.41, -15.234], [-4.268, 8.31, -14.063], [1.384, 7.503, -14.054], [0.603, 1.908, -14.023], [-1.85, 5.127, -13.977], [-5.092, 2.665, -13.994], [-3.853, 11.123, -13.223], [-4.651, 5.498, -13.232], [0.956, 4.662, -13.188], [-1.55, 7.923, -13.206], [-2.26, 2.259, -13.192], [1.023, 7.448, -12.184], [-4.275, 8.306, -12.175], [0.548, 1.86, -12.124], [-1.863, 4.967, -12.057], [-4.999, 2.776, -12.072], [2.629, 7.71, -10.807], [-1.989, 9.417, -9.974], [-1.978, 6.568, -9.916], [-6.145, 6.859, -9.899], [1.971, 5.628, -9.484], [-1.988, 1.885, -9.638], [-4.069, 6.04, -8.495], [-0.096, 10.04, -8.313], [-3.858, 9.984, -8.251], [-0.142, 6.033, -8.194], [0.074, 2.055, -8.233], [-4.054, 4.065, -7.092], [-3.984, 7.97, -7.006], [-3.953, 12.024, -7.007], [0.009, 8.047, -6.955], [-0.07, 4.025, -6.915], [-5.991, 4.026, -5.694], [2.008, 4.019, -5.702], [2.043, 8.024, -5.71], [-2.091, 4.016, -5.69], [-2.003, 8.017, -5.668], [-2.006, 10.03, -4.14], [-6.018, 6.018, -4.14], [2.006, 6.018, -4.14], [-2.006, 2.006, -4.14], [-2.006, 6.018, -4.14], [0.0, 10.03, -2.588], [-4.012, 6.018, -2.588], [-4.012, 10.03, -2.588], [0.0, 2.006, -2.588], [0.0, 6.018, -2.588], [-4.012, 4.012, -1.294], [-4.012, 8.024, -1.294], [0.0, 0.0, -1.294], [0.0, 4.012, -1.294], [0.0, 8.024, -1.294], [-6.018, 4.012, 0.0], [2.006, 4.012, 0.0], [2.006, 8.024, 0.0], [-2.006, 4.012, 0.0], [-2.006, 8.024, 0.0], [-2.006, 10.03, 1.552], [-6.018, 6.018, 1.552], [2.006, 6.018, 1.552], [-2.006, 2.006, 1.552], [-2.006, 6.018, 1.552], [0.0, 10.03, 3.104], [-4.012, 6.018, 3.104], [-4.012, 10.03, 3.104], [0.0, 2.006, 3.104], [0.0, 6.018, 3.104], [-4.012, 4.012, 4.398], [-4.012, 8.024, 4.398], [0.0, 0.0, 4.398], [0.0, 4.012, 4.398], [0.0, 8.024, 4.398], [-6.014, 4.101, 5.692], [1.99, 3.938, 5.698], [2.007, 7.988, 5.722], [-2.007, 3.958, 5.699], [-1.999, 8.07, 5.662], [-2.021, 6.038, 7.14], [-1.915, 10.112, 7.168], [2.018, 5.922, 7.237], [-1.988, 1.954, 7.307], [-6.128, 6.024, 7.391], [-3.902, 9.996, 8.694], [-0.062, 5.966, 8.729], [-3.978, 5.996, 8.764], [-4.044, 2.047, 8.877], [-0.082, 1.88, 9.052], [-0.752, 4.024, 9.956], [0.502, 7.985, 9.934], [-3.704, 7.983, 9.986], [-3.454, 4.055, 10.108], [3.21, 7.688, 10.185], [2.605, 5.316, 11.0], [-1.751, 7.398, 11.764], [-4.982, 5.03, 11.861], [0.749, 4.224, 11.905], [-2.57, 1.834, 11.926], [-4.352, 10.596, 12.084], [0.238, 1.33, 12.958], [-1.392, 10.219, 12.969], [1.073, 7.058, 13.051], [-2.15, 4.599, 13.047], [-4.533, 7.76, 13.179], [-1.766, 7.429, 13.746], [-4.198, 10.601, 13.747], [-4.931, 4.951, 13.785], [0.654, 4.192, 13.81], [-2.565, 1.796, 13.812], [-3.207, 11.327, 15.005], [-1.02, 6.444, 15.015], [-0.794, 8.138, 15.023], [-5.685, 5.937, 15.034], [-2.712, 6.666, 15.038], [-5.929, 4.25, 15.032], [-2.485, 8.371, 15.037], [-0.307, 3.455, 15.037], [-0.071, 5.159, 15.056], [-3.445, 9.649, 15.049], [1.381, 3.208, 15.062], [-1.587, 2.502, 15.06], [0.483, 9.094, 15.053], [3.129, 7.56, 15.06], [-3.986, 5.695, 15.058], [2.178, 8.843, 15.057], [2.889, 5.88, 15.061], [1.619, 4.909, 15.06], [-3.274, 2.748, 15.076], [-4.24, 4.008, 15.059], [-2.555, 1.78, 16.308], [-4.972, 4.976, 16.294], [0.65, 4.184, 16.301], [-1.748, 7.401, 16.279], [-4.158, 10.611, 16.302], [-2.157, 4.587, 17.124], [-4.554, 7.801, 17.114], [1.049, 6.992, 17.118], [-1.352, 10.203, 17.114], [0.252, 1.368, 17.115], [-2.552, 1.774, 17.969], [-4.968, 4.983, 17.963], [0.653, 4.184, 17.973], [-1.75, 7.394, 17.955], [-4.157, 10.607, 17.977], [-3.279, 2.742, 19.213], [-5.688, 5.951, 19.216], [-0.072, 5.148, 19.218], [-2.476, 8.359, 19.211], [3.14, 7.556, 19.226], [0.49, 9.075, 19.208], [-5.928, 4.261, 19.218], [-0.311, 3.458, 19.224], [-2.72, 6.669, 19.206], [2.898, 5.866, 19.228], [-1.587, 2.498, 19.212], [-3.997, 5.709, 19.205], [1.621, 4.907, 19.226], [-0.787, 8.116, 19.21], [-3.195, 11.327, 19.232], [2.182, 8.832, 19.218], [-4.238, 4.018, 19.216], [1.38, 3.217, 19.218], [-1.027, 6.428, 19.213], [-3.433, 9.638, 19.223], [-2.558, 1.774, 20.453], [-4.961, 4.989, 20.461], [0.658, 4.182, 20.477], [-1.757, 7.392, 20.46], [-4.159, 10.597, 20.485], [-2.147, 4.583, 21.304], [-4.57, 7.806, 21.334], [1.059, 6.985, 21.328], [-1.357, 10.198, 21.308], [0.253, 1.374, 21.318], [-2.557, 1.772, 22.111], [-4.962, 4.994, 22.13], [0.662, 4.184, 22.152], [-1.762, 7.397, 22.136], [-4.165, 10.596, 22.167]]}}], "notes_on_the_results": {"notes": ["in cells 1 and 2 the two interfaces together are rich in the semiconductor's anions, as the search could choose among a face's endings and add atoms; a real contact with fewer to draw on could have another barrier", "at electron barriers under 0.08 eV the Fermi level is inside r²SCAN's own conduction band, whose electrons may hold the barrier up", "the search could add or remove atoms at the chemical potentials given, as if from a reservoir, and the interface energy includes what that gained; had the two crystals been their only source, with pure elements left over or the alloy's proportions shifted, the same cells would give 2.08 J/m², or less if those elements reacted in turn", "along (001) this ordered alloy is a stack of pure planes, and the search tried only three of each face's four endings, so which parent compound's layer meets the contact, and a surplus of up to a plane, may come from that limit or from only a slight preference"]}, "run_times": ["structure search with the learned potential PET-MAD, 3 runs (156 to 236 atoms): 1,074 to 1,794 s each on 16 vCPUs (AMD EPYC).", "r²SCAN relaxation in our DFT code, 2 runs (156 to 197 atoms): 355 to 533 s each on 16 vCPUs (Intel Xeon).", "r²SCAN single point in our DFT code (156 atoms): 367 s on 16 vCPUs (AMD EPYC).", "r²SCAN single point in our DFT code (197 atoms): 195 s on 16 vCPUs (AMD EPYC)."]}